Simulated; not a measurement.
{"material": "amorphous SiO₂/largely crystalline HfO₂ with an oxide layer of 75% Pa and 25% B", "family": "dipole layers between amorphous silica and largely crystalline hafnia", "design": {"dopant": "B", "codopant": "Pa", "share": 75}, "added_cations_1e14_per_cm2": {"B": 1.81, "Pa": 5.44}, "method": "Learned potentials made this structure. NEP89 quenched the two films, and PET-MAD relaxed them, and then, with every mass set to 25 u, melted the middle of the stack at 5000 K, held it at 3200 K for 4.5 ps, cooled it to 1400 K in 9 ps and then to 100 K, and relaxed it. r²SCAN at 500 eV (PAW, Γ point, dipole correction) then relaxed it for up to 12 steps, towards 0.12 eV/Å. Atoms tagged 0 stayed where the potentials put them, and those tagged 2 moved as one body. The undoped stacks' and crystalline oxides' values were calculated beforehand in the DFT code, with the same PAW files. A threshold shift is the vacuum step of a blank, which is the same stack with a layer of HfO₂, less this stack's.", "check_against_measurements": "This method missed its check: for six elements, differences between mean shifts were 0.32 V off, where 0.25 was allowed and predicting no change gives 0.44. That supports a large change's direction, and not its size. The other quantities are unchecked. No measured shift was compared for B. No measured shift was compared for Pa.", "limits": "There is no silicon channel, gate metal or fixed charge, and the layer was put at the interface by hand. The potentials have no explicit long-range electrostatics. PET-MAD's energies favour large dipoles more than r²SCAN's do, so it probably exaggerates differences between layers. The slab's free faces can set its gap. The melt's height is fixed by an assumed volume for each oxide, which the added thickness mostly repeats.", "note": "This is one small glass. Its step scatters from glass to glass by 0.6 to 1.2 V, depending on the layer, so only the mean of many is a prediction. A state's shares are as the DFT code divides it among the atoms, and another division would give other shares.", "zero_of_the_shifts": "The blank only adds HfO₂ to HfO₂, which should shift nothing, yet its vacuum step lies 0.26 ± 0.05 V from that of the stack with no layer, for an unknown cause. So the zero of these shifts is unsure by about that much, and those from the blank were mostly more negative than the measured ones. This layer's mean shift is negative from the blank and positive from the stack with no layer, so the calculation doesn't show which way it moves a threshold.", "threshold_shift_of_all_cells_V": {"mean": -0.244, "standard_error": 0.064, "cells": 126, "mean_from_the_stack_with_no_layer": 0.022}, "r2SCAN": {"vacuum_step_hafnia_less_silica_eV": -1.633, "slab_gap_eV": 2.564, "highest_filled_state_shares": {"Si": 0.04, "O": 0.94, "Hf": 0.0, "Pa": 0.02, "B": 0.0}, "lowest_empty_state_shares": {"Si": 0.0, "O": 0.13, "Hf": 0.01, "Pa": 0.86, "B": 0.0}, "threshold_shift_V": 0.105, "largest_force_left_eV_per_angstrom": 0.078, "dopants": {"B": {"effective_coordination_number": 2.95, "oxygen_bond_angstrom": 1.383, "share_of_its_oxygens_on_Si": 0.17, "share_of_its_oxygens_on_Hf": 0.83}, "Pa": {"effective_coordination_number": 4.96, "oxygen_bond_angstrom": 2.164, "share_of_its_oxygens_on_Si": 0.17, "share_of_its_oxygens_on_Hf": 0.67}}, "Si_O_Si_bridges": 44, "oxygens_on_one_Si": 9, "O_O_bonds": 0}, "structure_from_the_learned_potentials": {"cell_angstrom": [10.5, 10.5, 30.0], "elements": "Si O O O O O O O O O Si O Si O O Si Si Si O O O O Si O O O O O Si O O Si O O O Si Si O O O O O O O O Si O Si O O Si Si Si O Si Si Si Si O O Si O O Si O O O Si O O Si O O O Hf Hf Hf O O Hf Hf O O O O Hf O O O Hf O O Hf O O O Hf O O Hf Hf Hf O Hf O O O O Hf O Hf O O O Hf Hf O O O O Hf O Hf O Hf O O O O Hf O O O O O O O Hf O O O O Hf Hf O O Pa Pa O Pa Pa O O O O B O B O O O O Pa Pa O O O O O O", "tags": "10111111100010110000100100100100111111000100100010111111100011001100011121121111111122221112121212122121122122222111212221212212122211211121122211111111111111111111111111", "positions_angstrom": [[5.155, 4.877, 12.49], [1.604, 3.578, 8.852], [8.857, 1.527, 10.096], [0.107, 3.202, 10.872], [6.558, 5.959, 12.542], [8.304, 9.561, 9.979], [5.521, 2.176, 15.276], [5.288, 4.918, 10.799], [5.195, 9.556, 11.223], [5.848, 6.997, 9.215], [1.526, 3.075, 7.319], [8.261, 9.441, 5.588], [10.276, 1.626, 10.86], [1.726, 1.472, 7.253], [6.652, 8.516, 13.21], [9.106, 8.254, 10.544], [8.939, 3.014, 6.234], [4.393, 4.19, 7.261], [9.164, 0.213, 7.711], [5.529, 4.785, 6.202], [4.234, 1.295, 10.545], [5.599, 0.946, 6.416], [9.341, 0.075, 6.093], [8.802, 7.701, 12.08], [7.541, 5.536, 7.772], [2.897, 3.779, 6.655], [5.233, 0.034, 13.871], [0.413, 10.182, 5.831], [8.28, 0.438, 9.031], [2.93, 8.148, 16.093], [4.138, 5.215, 8.494], [7.196, 8.347, 6.22], [1.387, 5.465, 10.804], [1.61, 7.226, 12.494], [0.769, 0.677, 9.987], [1.32, 1.004, 13.36], [1.271, 9.657, 9.681], [4.904, 3.165, 12.486], [1.435, 9.415, 8.071], [3.192, 10.084, 6.183], [8.231, 4.339, 5.53], [10.466, 1.187, 12.421], [5.116, 2.912, 7.956], [6.744, 0.899, 8.746], [8.588, 6.913, 9.773], [7.1, 5.345, 6.212], [7.702, 2.66, 7.257], [7.386, 6.855, 8.716], [2.747, 9.578, 10.33], [7.171, 6.848, 5.532], [1.467, 3.913, 10.391], [4.717, 5.987, 9.772], [3.756, 2.31, 11.739], [10.025, 6.58, 17.448], [4.223, 10.24, 10.076], [7.496, 7.159, 13.042], [5.262, 9.256, 12.848], [1.708, 10.411, 6.815], [7.702, 8.119, 7.749], [9.097, 1.572, 5.442], [5.017, 0.648, 15.357], [3.627, 5.568, 12.603], [4.488, 10.1, 8.412], [6.295, 1.896, 7.554], [0.191, 8.595, 10.305], [8.783, 0.829, 15.668], [5.653, 8.899, 6.238], [4.717, 10.113, 6.803], [10.487, 3.394, 6.745], [2.804, 3.371, 11.026], [2.589, 6.291, 11.594], [3.518, 6.894, 10.399], [4.662, 6.042, 24.558], [1.139, 6.018, 20.945], [5.127, 6.286, 18.722], [6.101, 9.545, 23.031], [10.155, 2.98, 19.168], [3.487, 2.626, 20.37], [8.406, 6.659, 14.345], [7.9, 0.835, 20.418], [0.528, 7.819, 20.036], [0.191, 9.097, 18.422], [6.3, 2.436, 20.848], [6.509, 6.034, 20.883], [2.221, 6.044, 24.507], [0.851, 2.544, 23.026], [9.913, 9.544, 24.558], [4.986, 0.795, 22.74], [3.912, 5.605, 20.127], [2.037, 1.93, 16.527], [6.576, 0.861, 18.664], [10.235, 7.794, 22.743], [2.268, 8.264, 14.098], [4.987, 7.793, 22.744], [5.835, 10.396, 16.572], [10.237, 4.295, 22.742], [9.719, 0.045, 17.361], [2.221, 2.544, 24.499], [5.883, 4.111, 18.886], [8.767, 4.292, 24.135], [6.104, 2.544, 23.036], [5.007, 2.24, 19.171], [9.913, 6.043, 24.558], [7.654, 7.828, 20.403], [8.662, 9.55, 20.648], [4.986, 4.292, 22.744], [2.262, 0.791, 22.544], [6.02, 9.432, 20.738], [0.852, 6.045, 23.032], [2.221, 9.547, 24.504], [3.514, 4.291, 24.132], [7.472, 2.546, 24.514], [7.514, 4.289, 22.551], [4.603, 8.35, 19.075], [2.394, 4.511, 20.45], [7.366, 4.21, 20.368], [7.514, 0.799, 22.551], [7.581, 3.874, 16.238], [7.513, 7.793, 22.55], [4.662, 9.543, 24.555], [3.515, 0.792, 24.129], [1.912, 7.323, 18.586], [6.101, 6.042, 23.034], [3.692, 5.632, 17.377], [3.516, 7.792, 24.133], [7.471, 9.547, 24.504], [8.78, 2.712, 20.717], [2.264, 4.295, 22.545], [1.243, 9.618, 20.838], [8.766, 7.793, 24.134], [9.915, 2.542, 24.555], [10.235, 0.793, 22.74], [7.88, 9.679, 17.614], [7.106, 7.024, 18.609], [4.662, 2.541, 24.558], [2.341, 3.875, 15.978], [1.965, 0.964, 18.465], [2.258, 0.896, 20.452], [7.472, 6.045, 24.506], [9.396, 1.076, 19.034], [1.072, 6.776, 15.018], [2.264, 7.793, 22.549], [0.851, 9.544, 23.03], [8.767, 0.793, 24.134], [1.411, 9.929, 13.668], [0.007, 2.284, 17.174], [2.379, 9.281, 17.643], [4.957, 4.091, 16.036], [4.006, 2.59, 17.5], [9.224, 2.73, 15.152], [10.275, 5.626, 13.514], [1.029, 10.312, 16.395], [0.984, 1.863, 14.708], [5.269, 4.839, 14.244], [8.918, 3.859, 13.496], [6.78, 10.453, 17.559], [0.974, 2.519, 20.784], [4.914, 9.413, 19.889], [6.05, 5.934, 16.724], [9.316, 6.903, 20.212], [2.747, 1.474, 12.738], [4.015, 8.343, 13.274], [1.502, 5.669, 16.889], [8.204, 5.823, 16.923], [8.72, 4.395, 18.83], [10.057, 4.723, 15.736], [1.105, 4.377, 13.349], [4.121, 0.073, 19.79], [1.269, 4.277, 18.711], [3.448, 0.557, 15.845]]}, "structure_after_r2SCAN": {"cell_angstrom": [10.5, 10.5, 30.0], "elements": "Si O O O O O O O O O Si O Si O O Si Si Si O O O O Si O O O O O Si O O Si O O O Si Si O O O O O O O O Si O Si O O Si Si Si O Si Si Si Si O O Si O O Si O O O Si O O Si O O O Hf Hf Hf O O Hf Hf O O O O Hf O O O Hf O O Hf O O O Hf O O Hf Hf Hf O Hf O O O O Hf O Hf O O O Hf Hf O O O O Hf O Hf O Hf O O O O Hf O O O O O O O Hf O O O O Hf Hf O O Pa Pa O Pa Pa O O O O B O B O O O O Pa Pa O O O O O O", "tags": "10111111100010110000100100100100111111000100100010111111100011001100011121121111111122221112121212122121122122222111212221212212122211211121122211111111111111111111111111", "positions_angstrom": [[5.169, 4.912, 12.458], [1.604, 3.578, 8.852], [8.861, 1.543, 10.08], [0.131, 3.216, 10.863], [6.574, 6.009, 12.552], [8.318, 9.568, 9.99], [5.629, 2.228, 15.207], [5.33, 4.961, 10.783], [5.236, 9.581, 11.172], [5.848, 6.997, 9.215], [1.526, 3.075, 7.319], [8.261, 9.441, 5.588], [10.279, 1.646, 10.834], [1.726, 1.472, 7.253], [6.723, 8.584, 13.163], [9.13, 8.262, 10.528], [8.939, 3.014, 6.234], [4.393, 4.19, 7.261], [9.164, 0.213, 7.711], [5.529, 4.785, 6.202], [4.264, 1.328, 10.486], [5.599, 0.946, 6.416], [9.341, 0.075, 6.093], [8.853, 7.679, 12.07], [7.541, 5.536, 7.772], [2.897, 3.779, 6.655], [5.302, 0.115, 13.763], [0.413, 10.182, 5.831], [8.28, 0.438, 9.031], [2.937, 8.173, 16.013], [4.138, 5.215, 8.494], [7.196, 8.347, 6.22], [1.368, 5.493, 10.796], [1.646, 7.298, 12.415], [0.772, 0.688, 9.979], [1.365, 1.045, 13.275], [1.287, 9.671, 9.675], [4.945, 3.195, 12.421], [1.435, 9.415, 8.071], [3.192, 10.084, 6.183], [8.231, 4.339, 5.53], [10.463, 1.23, 12.405], [5.116, 2.912, 7.956], [6.744, 0.899, 8.746], [8.6, 6.922, 9.763], [7.1, 5.345, 6.212], [7.702, 2.66, 7.257], [7.386, 6.855, 8.716], [2.76, 9.607, 10.334], [7.171, 6.848, 5.532], [1.479, 3.936, 10.381], [4.719, 5.996, 9.75], [3.798, 2.352, 11.668], [10.222, 6.593, 17.379], [4.235, 10.264, 10.052], [7.524, 7.196, 13.049], [5.326, 9.306, 12.787], [1.708, 10.411, 6.815], [7.702, 8.119, 7.749], [9.097, 1.572, 5.442], [5.118, 0.705, 15.261], [3.648, 5.631, 12.55], [4.488, 10.1, 8.412], [6.295, 1.896, 7.554], [0.212, 8.598, 10.298], [8.871, 0.962, 15.549], [5.653, 8.899, 6.238], [4.717, 10.113, 6.803], [10.487, 3.394, 6.745], [2.847, 3.443, 10.992], [2.603, 6.324, 11.538], [3.509, 6.914, 10.336], [4.732, 6.173, 24.38], [1.23, 6.125, 20.759], [5.246, 6.407, 18.567], [6.171, 9.676, 22.854], [10.247, 3.091, 18.99], [3.573, 2.717, 20.251], [8.428, 6.738, 14.364], [7.996, 0.947, 20.254], [0.592, 7.912, 19.893], [0.307, 9.2, 18.262], [6.395, 2.564, 20.687], [6.562, 6.157, 20.681], [2.291, 6.175, 24.329], [0.921, 2.675, 22.848], [9.983, 9.675, 24.38], [5.056, 0.926, 22.562], [4.005, 5.654, 19.922], [2.169, 2.037, 16.402], [6.66, 0.967, 18.503], [10.305, 7.925, 22.566], [2.326, 8.333, 14.021], [5.058, 7.924, 22.567], [5.963, 10.416, 16.431], [10.307, 4.426, 22.564], [9.846, 0.196, 17.201], [2.291, 2.676, 24.322], [5.993, 4.178, 18.682], [8.837, 4.424, 23.957], [6.174, 2.675, 22.858], [5.092, 2.334, 19.058], [9.983, 6.174, 24.38], [7.737, 7.952, 20.23], [8.754, 9.668, 20.48], [5.057, 4.424, 22.566], [2.332, 0.923, 22.366], [6.104, 9.589, 20.566], [0.922, 6.176, 22.854], [2.291, 9.679, 24.327], [3.584, 4.423, 23.954], [7.542, 2.678, 24.336], [7.585, 4.42, 22.373], [4.75, 8.446, 18.921], [2.472, 4.604, 20.282], [7.468, 4.333, 20.181], [7.584, 0.93, 22.373], [7.692, 3.947, 16.092], [7.584, 7.925, 22.372], [4.732, 9.674, 24.378], [3.585, 0.923, 23.952], [2.048, 7.449, 18.476], [6.171, 6.174, 22.856], [3.837, 5.756, 17.214], [3.586, 7.923, 23.955], [7.541, 9.678, 24.327], [8.867, 2.846, 20.539], [2.334, 4.426, 22.368], [1.325, 9.728, 20.66], [8.836, 7.924, 23.956], [9.985, 2.674, 24.377], [10.305, 0.924, 22.562], [8.021, 9.807, 17.502], [7.26, 7.105, 18.439], [4.732, 2.672, 24.38], [2.522, 3.974, 15.88], [1.996, 1.091, 18.324], [2.324, 1.017, 20.295], [7.542, 6.176, 24.329], [9.499, 1.192, 18.893], [1.125, 6.843, 14.883], [2.334, 7.924, 22.372], [0.922, 9.675, 22.852], [8.837, 0.924, 23.956], [1.44, 9.97, 13.566], [0.101, 2.368, 16.999], [2.445, 9.371, 17.546], [5.178, 4.138, 16.017], [4.099, 2.624, 17.391], [9.331, 2.83, 14.96], [10.362, 5.742, 13.36], [1.158, 10.378, 16.255], [1.084, 1.937, 14.607], [5.24, 4.843, 14.192], [9.013, 3.99, 13.341], [6.896, 10.546, 17.421], [1.051, 2.653, 20.615], [5.004, 9.53, 19.717], [6.213, 6.004, 16.592], [9.38, 7.001, 20.122], [2.776, 1.498, 12.634], [4.095, 8.391, 13.254], [1.675, 5.774, 16.736], [8.356, 5.911, 16.762], [8.815, 4.506, 18.638], [10.135, 4.816, 15.583], [1.177, 4.467, 13.32], [4.161, 0.148, 19.602], [1.386, 4.361, 18.525], [3.551, 0.6, 15.757]]}, "run_times": ["melt and quench of 2 cells with the learned potential PET-MAD, 64 runs (170 atoms): 2,174 to 5,826 s each on 4 vCPUs (AMD EPYC, Intel Xeon).", "r²SCAN relaxation, 128 runs (170 atoms): 224 to 2,794 s each on 16 vCPUs (AMD EPYC, Intel Xeon).", "HSE06 single point, 4 runs (170 atoms): 547 to 1,471 s each on 16 vCPUs (AMD EPYC, Intel Xeon)."]}